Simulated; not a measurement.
{"formula": "Li4Ca(BO3)2", "space_group": "Pnnm", "property": "electric field gradients and quadrupole couplings", "method": {"name": "r²SCAN", "program": "dft", "known_error": "In our tests on 74 crystals, 83 quadrupole couplings of various elements lay typically 10% from the measured ones, and within 25% four times in five, though small ones can be far off."}, "notes": ["The gradients are for atoms at rest. Vzz is the tensor's principal value of largest size. A coupling is the size of eQVzz/h, for the isotope's tabulated quadrupole moment Q (Stone, IAEA, INDC(NDS)-0833, 2021). A site's number counts its element's sites in the structure's order.", "The remaining notes are on the crystal's structure and ground state.", "The gap in r²SCAN is typically 20 to 30% too narrow, by our tests."], "caution": "Some of these results are doubtful; see the notes after them.", "structure": {"cell": {"a": 8.055, "b": 9.211, "c": 3.464}, "sites": [["Li", "4g", 0.169, 0.4523, 0], ["Li", "4g", 0.4854, 0.8019, 0], ["Ca", "2a", 0, 0, 0], ["B", "4g", 0.2274, 0.7098, 0], ["O", "4g", 0.0711, 0.6499, 0], ["O", "4g", 0.2526, 0.8584, 0], ["O", "4g", 0.3647, 0.6188, 0]], "relaxed_in": "r²SCAN", "starting_structure": "a calculated one from the Materials Project"}, "values": {"sites": {"Li1": {"Vzz_1e21_V_per_m2": 0.089, "asymmetry": 0.97, "isotope": "7Li", "quadrupole_coupling_size_MHz": 0.086, "highest_NQR_line_MHz": 0.049}, "Li2": {"Vzz_1e21_V_per_m2": -0.175, "asymmetry": 0.78, "isotope": "7Li", "quadrupole_coupling_size_MHz": 0.169, "highest_NQR_line_MHz": 0.093}, "Ca": {"Vzz_1e21_V_per_m2": 2.68, "asymmetry": 0.15, "isotope": "43Ca", "quadrupole_coupling_size_MHz": 2.64, "highest_NQR_line_MHz": 0.565}, "B": {"Vzz_1e21_V_per_m2": 2.71, "asymmetry": 0.07, "Vzz_axis": "along c", "isotope": "11B", "quadrupole_coupling_size_MHz": 2.66, "highest_NQR_line_MHz": 1.33}, "O1": {"Vzz_1e21_V_per_m2": -6.49, "asymmetry": 0.62, "isotope": "17O", "quadrupole_coupling_size_MHz": 4.02, "highest_NQR_line_MHz": 1.13}, "O2": {"Vzz_1e21_V_per_m2": -5.91, "asymmetry": 0.69, "isotope": "17O", "quadrupole_coupling_size_MHz": 3.66, "highest_NQR_line_MHz": 1.02}, "O3": {"Vzz_1e21_V_per_m2": 5.32, "asymmetry": 0.9, "isotope": "17O", "quadrupole_coupling_size_MHz": 3.29, "highest_NQR_line_MHz": 0.886}}}, "ground_state": {"method": "r²SCAN", "program": "dft", "energy_above_hull_meV_per_atom": 0, "magnetic_order": "none"}, "notes_on_the_results": {"notes": ["By Löwdin's projections, B's p orbital along the axis of Vzz holds 0.58 electrons, and the two across it 0.66 each on average. These counts move charge from anions to cations, so they compare only between sites with like neighbours, and to about 0.03 electron. In our tests an imbalance of under 0.2 electron followed the gradient poorly.", "Where the asymmetry is near 1, Vzz's sign and axis say little."]}, "run_times": {"this_property": ["r²SCAN single point with electric field gradients (26 atoms, 144 k-points): 15 s on 4 vCPUs (AMD EPYC).", "r²SCAN single point (26 atoms, 144 k-points): 21 s on 4 vCPUs (AMD EPYC).", "Together these used 2.4 vCPU-minutes."]}}